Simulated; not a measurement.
{"formula": "WTeO6", "space_group": "Fm-3m", "property": "spin–orbit splittings at the band edges", "method": {"name": "r²SCAN with spin–orbit coupling", "program": "dft", "known_error": "In our tests on 11 semiconductors with no atom heavier than tellurium, r²SCAN's split-off energies were typically 5% under the measured ones (in Carrier and Wei, arXiv:cond-mat/0403409), while its gaps are usually too narrow, and its spin splittings have had only one test against measurement (Sakano et al., arXiv:1205.3005)."}, "notes": ["The bands, and so the gap, were made self-consistent with spin–orbit coupling, with no atom moved.", "The crystal has an inversion, which with time reversal keeps every level twofold, so no band's spins are split.", "The remaining notes are on the crystal's structure and ground state.", "The gap in r²SCAN is typically 20 to 30% too narrow, by our tests."], "values": {"r²SCAN_gap_without_the_coupling_eV": 2.27, "r²SCAN_gap_with_the_coupling_eV": 2.25, "valence_top_at": "Γ", "conduction_bottom_at": "X", "valence_split_off_energy_eV": 0.02, "valence_spin_splitting_meV": 0, "valence_spin_splitting_coefficient_α_eV_Å": 0, "conduction_spin_splitting_meV": 0, "conduction_spin_splitting_coefficient_α_eV_Å": 0}, "structure": {"cell": {"a": 7.548}, "sites": [["W", "4a", 0, 0, 0], ["Te", "4b", 0.5, 0.5, 0.5], ["O", "24e", 0.25, 0, 0]], "relaxed_in": "r²SCAN", "starting_structure": "a calculated one from the Materials Project"}, "ground_state": {"method": "r²SCAN", "program": "dft", "energy_above_hull_meV_per_atom": 58, "magnetic_order": "none"}, "notes_on_the_results": {"notes": ["Without the coupling, the valence edge at Γ is a threefold level. With it, the edge there is fourfold, counting spins, and a twofold level lies 20 meV lower, which is the split-off energy.", "Without the coupling, the conduction edge isn't a threefold level that lies clear of the other bands, so it gets no split-off energy.", "The remaining notes are on the crystal's structure and ground state.", "Another structure of this formula, one from the Materials Project in space group R-3, lies 36 meV per atom below the crystal."]}, "run_times": {"this_property": ["r²SCAN+SOC single point with band energies (8 atoms, 5×5×5 k-mesh, with a search for the band edges over many further k-points): 7 s on 16 vCPUs (AMD EPYC)."]}}